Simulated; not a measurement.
{"property": "core-level binding energies and their shifts (XPS)", "surface": "bare Cu(111)", "species": "MoF6 (molybdenum hexafluoride), adsorbed whole. 3 of its F are each bonded to 1 Cu of the surface.", "structure_from": "r²SCAN+rVV10 in our DFT code relaxed it, after a search with a learned potential. It's the lowest structure found in which the adsorbate stays whole, and its reactions, which may lead lower, weren't searched for. In that functional it lies at -1.55 eV from the clean slab and the free adsorbate.", "series": ["Core levels after adsorption of compounds of Mo on bare Cu(111), changing the ligands", "Core levels after adsorption of the compounds MF6 on bare Cu(111), changing the central atom M", "Core levels after adsorption of MoF6 on the close-packed faces of bare metals, changing the metal", "Core levels after adsorption of MoF6 on the metals, nitrides and oxides that meet in selective deposition, changing the surface"], "slab": "The slab was cut from the bulk crystal, with 4 atomic layers. The lowest 2 are held at the bulk's places. Here its cell has 64 Cu, Mo and 6 F in all, on 0.88 nm², which makes 1.14 of the added species per nm².", "definition": "A binding energy is the energy that takes one electron out of that atom's core shell, with the other electrons relaxed and the nuclei held, as in the main line of an X-ray photoelectron spectrum (XPS). It counts from the Fermi level. For a shift from a gas, the clean face's work function is added. A shift is this line less the other, so that a positive one is a higher binding energy. Its initial-state part is the change in the depth of the shell's Kohn–Sham level without a hole, and its final-state part is the rest, which is negative where the hole is better screened. Satellites, multiplets and vibrations are left out.", "method": "Plane-wave PAW DFT in VASP 6.6.1, in r²SCAN, RPBE and PBEsol, all on that one structure, with a cutoff of 450 eV, real-space projectors, Gaussian smearing of 0.15 eV, a shifted 4×4 mesh, and the Coulomb kernel cut off across the vacuum. The PAW files are Cu, Mo_sv and F. Each energy is the difference of two self-consistent total energies, with and without the hole (ΔSCF). The hole is spherical and has no spin, and the rest of the core is frozen. The runs are spin-polarised, with a free moment. The electron goes to the Fermi level. Our own classical correction, for a charge and its mirror image with the calculated dipole, takes out the repulsion of the hole's periodic images. Where a run lost the species' moment, it was started again with a moment held at first and then freed, and the lower state is used, unless that start failed or strongly magnetised the slab. Charges are Bader's, from critic2, and count the hole's own. They're only a rough guide to a shift, since a hole makes its atom's basin swell, and the border between two atoms of one element moves easily. So a species' gain of Bader electrons overstates what the hole draws from the slab, most of all where its atom is bonded to the surface. A bond here is a distance within about 0.4 Å of the sum of two covalent radii.", "scale": "The calculation gives only differences, so each functional is made to match one measured line of each element, which no shift depends on: Mo 3d5/2 at 227.9 eV from the Fermi level in molybdenum (as given by the X-Ray Data Booklet); F 1s at 694.31 eV in HF gas (as given by Beach, 1985); Cu 2p3/2 at 932.7 eV from the Fermi level in copper (as given by the X-Ray Data Booklet).", "known_errors": "Our lab check was on faces of metals, clean and with atoms or small molecules. r²SCAN missed 19 measured shifts of the substrate's own top atoms by 0.07 eV on average, or 20% of their mean size (RPBE by 0.06 eV and PBEsol by 0.06 eV), and by 0.1 at most, and had the right sign in 15 of the 15 of 0.2 eV or more. It missed 34 binding energies by 0.20 eV on average, or 0.05% (RPBE by 0.26 eV and PBEsol by 0.27 eV), and by 0.7 at most. In a change of those from one species or surface to another it missed by 0.29 eV, or 23% of the changes' mean size. That met our own marks. It had no case like this one, with such a species on this sort of substrate, so these values' errors may be larger. A transition metal's own line in a compound is less sure: r²SCAN missed 6 measured shifts of Ti, Cr, Fe and Co between gases by 0.45 eV on average, or 18% (HSE06 by 0.30 eV). The scale of Mo is set in a metallic crystal, and carries over to other materials less well. On such scales r²SCAN's binding energies of gases were off from measurements by -0.1 to +0.1 eV for Sn, -1.2 to -0.3 eV for Ti, -1.1 to -0.3 eV for Cr, +0.3 to +0.4 eV for Fe and +0.2 to +0.9 eV for Co (at most 0.3%), and no other element was tested. A distance between such a line and another element's has that error too, and shifts between like compounds should be surer. On the molecules by which we chose the PAW files, r²SCAN's shifts differed on average from those of all-electron PySCF, whose whole core relaxes, by 0.17 eV for Mo (3%; 4 molecules; 0.04 eV in the final-state part alone), 0.03 eV for F (3%; 8 molecules; 0.01 eV in the final-state part alone) and 0.09 eV for Cu (16%; 3 molecules; 0.10 eV in the final-state part alone). In tests on Al, Cu or Ru, a line moved by 0.02 eV on average and 0.07 at most with the holes twice as far apart, at the same coverage (6 holes, in PBEsol); by 0.01 eV on average and 0.02 at most with a finer k-mesh (6 holes, in PBEsol); by 0.04 eV on average and 0.14 at most with a cutoff of 600 eV and exact projectors (6 holes, in r²SCAN). At the top of a tall species the holes' distance moved one by 0.11 eV. No thicker slab of a metal was tested. No shift of a surface species from a free molecule was checked against measurements, and such a one also has the error of the face's vacuum level. The lines are for this coverage, and include the field of the species in the other cells. In three PBEsol tests outside metals, a quarter of the coverage moved a line by 0.14 to 0.37 eV, or 14 to 27% of the species' change to the vacuum level. A line also depends on its structure: bonds 0.02 Å shorter moved one molecule's Hf 4f by 0.22 eV.", "substrate": {"about": "Its own lines are of a hole in a supercell of 64 atoms of the bulk crystal, at the slab's calculated lattice. The scales' crystals have lattices of their own, so even a pure metal's line can differ a little from the one that sets its scale.", "binding_energy_eV": {"Cu 2p3/2": {"r²SCAN": 932.8, "RPBE": 932.81, "PBEsol": 932.81}}, "clean_face's_work_function_eV": {"r²SCAN": 4.85, "RPBE": 4.61, "PBEsol": 4.92}, "work_function_with_the_species_in_r²SCAN_eV": 5.91}, "lines": [{"line": "Mo 3d5/2", "atom": "Mo1", "which_is": "Mo in MoF6, bonded to 6 F", "atoms_like_it_with_itself": 1, "bond_lengths_ang": {"F": [1.83, 1.83, 1.86, 1.96, 1.96, 1.98]}, "height_over_the_clean_face's_outermost_heavy_atom_ang": 3.4, "doubt": "The atom has a moment, so its measured line is split by the hole's spin, and this is only about the mean of those parts.", "binding_energy_eV": {"r²SCAN": 229.99, "RPBE": 230.07, "PBEsol": 230.15}, "shifts": [{"from": "free MoF6's Mo bonded to 6 F", "eV": {"r²SCAN": -8.83, "RPBE": -8.24, "PBEsol": -7.84}, "initial-state_part_in_r²SCAN_eV": -3.5, "final-state_part_in_r²SCAN_eV": -5.33}], "in_r²SCAN": {"bader_charge_without_and_with_the_hole_e": [2.82, 2.43], "species'_gain_of_bader_electrons_with_the_hole": 1.3, "moment_without_and_with_the_hole_muB": [0.93, 2.04], "correction_for_the_hole's_images_already_included_eV": -0.05}}, {"line": "F 1s", "atom": "F2", "which_is": "F in MoF6, bonded to Mo, and to Cu of the surface", "atoms_like_it_with_itself": 3, "bond_lengths_ang": {"Mo": [1.96], "surface Cu": [2.07]}, "height_over_the_clean_face's_outermost_heavy_atom_ang": 2.1, "binding_energy_eV": {"r²SCAN": 683.86, "RPBE": 683.89, "PBEsol": 684.04}, "shifts": [{"from": "free MoF6's F bonded to Mo", "eV": {"r²SCAN": -4.43, "RPBE": -4.38, "PBEsol": -4.13}, "initial-state_part_in_r²SCAN_eV": -1.62, "final-state_part_in_r²SCAN_eV": -2.81}], "in_r²SCAN": {"bader_charge_without_and_with_the_hole_e": [-0.69, -0.03], "species'_gain_of_bader_electrons_with_the_hole": 0.69, "range_of_the_like_atoms'_initial-state_shifts_from_this_one_eV": [-0.16, 0.01], "correction_for_the_hole's_images_already_included_eV": 0.0}}, {"line": "F 1s", "atom": "F3", "which_is": "F in MoF6, bonded to Mo", "atoms_like_it_with_itself": 1, "bond_lengths_ang": {"Mo": [1.86]}, "height_over_the_clean_face's_outermost_heavy_atom_ang": 4.5, "doubt": "The hole draws much of an electron from the slab, although it lies over 4 Å above the surface. That state may be weak in a spectrum, whose main line would then lie higher.", "binding_energy_eV": {"r²SCAN": 683.06, "RPBE": 683.31, "PBEsol": 683.48}, "shifts": [{"from": "free MoF6's F bonded to Mo", "eV": {"r²SCAN": -5.23, "RPBE": -4.96, "PBEsol": -4.7}, "initial-state_part_in_r²SCAN_eV": -2.18, "final-state_part_in_r²SCAN_eV": -3.05}], "in_r²SCAN": {"bader_charge_without_and_with_the_hole_e": [-0.58, 0.03], "species'_gain_of_bader_electrons_with_the_hole": 0.88, "correction_for_the_hole's_images_already_included_eV": -0.08}}, {"line": "F 1s", "atom": "F4", "which_is": "F in MoF6, bonded to Mo", "atoms_like_it_with_itself": 2, "bond_lengths_ang": {"Mo": [1.83]}, "height_over_the_clean_face's_outermost_heavy_atom_ang": 4.2, "doubt": "The hole draws much of an electron from the slab, although it lies over 4 Å above the surface. That state may be weak in a spectrum, whose main line would then lie higher.", "binding_energy_eV": {"r²SCAN": 683.46, "RPBE": 683.7, "PBEsol": 683.85}, "shifts": [{"from": "free MoF6's F bonded to Mo", "eV": {"r²SCAN": -4.83, "RPBE": -4.57, "PBEsol": -4.32}, "initial-state_part_in_r²SCAN_eV": -1.5, "final-state_part_in_r²SCAN_eV": -3.33}], "in_r²SCAN": {"bader_charge_without_and_with_the_hole_e": [-0.56, 0.03], "species'_gain_of_bader_electrons_with_the_hole": 0.88, "correction_for_the_hole's_images_already_included_eV": -0.04}}, {"line": "Cu 2p3/2", "atom": "Cu5", "which_is": "surface Cu bonded to 9 Cu, and to F of the species", "atoms_like_it_with_itself": 3, "bond_lengths_ang": {"Cu": "2.50 to 2.58", "species F": [2.07]}, "height_over_the_clean_face's_outermost_heavy_atom_ang": 0.0, "binding_energy_eV": {"r²SCAN": 932.43, "RPBE": 932.43, "PBEsol": 932.44}, "shifts": [{"from": "the substrate's own line", "eV": {"r²SCAN": -0.37, "RPBE": -0.38, "PBEsol": -0.37}, "initial-state_part_in_r²SCAN_eV": -0.42, "final-state_part_in_r²SCAN_eV": 0.05}], "in_r²SCAN": {"bader_charge_without_and_with_the_hole_e": [0.17, 0.67], "correction_for_the_hole's_images_already_included_eV": 0.0}}], "agreement_of_the_functionals": {"shifts_whose_sign_they_agree_on": 5, "shifts_whose_sign_they_disagree_on": 0, "their_mean_span": "0.47 eV, or 10% of the shifts' mean size"}, "clean_face's_top_atoms'_binding_energies_in_r²SCAN_eV": ["Cu bonded to 9 Cu, 0.0 Å deep: 932.48", "Cu bonded to 12 Cu, 2.0 Å deep: 932.77"], "structure": {"about": "In Å, with z along the outward normal. The atoms with lines are numbered, and the rest of the species and the slab's nearest atoms follow.", "cell_ang": [[10.07, 0.0, 0.0], [-5.035, 8.721, 0.0], [0.0, 0.0, 21.0]], "atoms": ["Mo1 0.00 0.00 0.00", "F2 -1.35 0.67 -1.25", "F3 -1.27 -0.75 1.13", "F4 1.37 -0.90 0.81", "Cu5 -0.02 -1.50 -3.32", "F 1.31 0.77 -1.27", "F -0.07 -1.51 -1.25", "F -0.13 1.63 0.82", "Cu 1.26 0.73 -3.32", "Cu -1.31 0.73 -3.32", "Cu -0.02 -2.91 -5.38", "Cu -1.27 -0.74 -5.36", "Cu 1.23 -0.74 -5.36", "Cu 1.25 -3.66 -3.38", "Cu -1.29 -3.66 -3.38", "Cu 2.52 -1.48 -3.39", "Cu -2.57 -1.48 -3.39", "Cu 3.77 0.72 -3.38", "Cu -2.53 -5.80 -3.38", "Cu 6.25 0.72 -3.38", "Cu -0.03 2.93 -3.39", "Cu 2.48 -5.81 -3.38", "Cu -0.02 1.43 -5.36", "Cu -2.53 -2.92 -5.40", "Cu 2.50 -2.92 -5.40"]}, "run_times": ["a ground state or a core hole in VASP, with no result as it ran out of memory: 1,551 s on 16 vCPUs (AMD EPYC).", "a ground state or a core hole in VASP, with no result as it ran out of memory: 1,029 s on 32 vCPUs (Intel Xeon).", "the ground state of a slab in VASP, in PBEsol and then RPBE and then r²SCAN (71 atoms): 5,359 s on 60 vCPUs (Intel Xeon).", "the ground state of a slab in VASP, in r²SCAN and then RPBE and then PBEsol (71 atoms): 3,473 s on 16 vCPUs (AMD EPYC).", "a core hole of a slab in VASP, in PBEsol and then RPBE and then r²SCAN, 5 runs (71 atoms): 4,528 to 10,385 s each on 16 vCPUs (AMD EPYC, Intel Xeon)."]}